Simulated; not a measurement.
{"formula": "AlTi4N3", "space_group": "P6_3/mmc", "property": "the elastic constants, and the bulk, shear and Young's moduli", "method": {"name": "small strains, starting from the crystal as relaxed in vdW-DF3-opt2", "program": "VASP 6.6.1", "run_in": "vdW-DF3-opt2", "as_run": ["VASP strained the relaxed crystal, in vdW-DF3-opt2."], "in_general": "The cell is strained slightly along each independent direction, its atoms are relaxed, and the elastic constants are read from the stresses, in the ground state's own method and magnetic order. The moduli are Hill's means for a dense polycrystal at 0 K. They say how a perfect crystal gives at first, and nothing of when it yields or breaks. Our DFT code, VASP or ABINIT gives the forces and stresses, and our own scripts fit the constants to them. Outside our DFT code they also relax the atoms, and they correct VASP's stress for its cutoff."}, "notes": ["VASP strained the relaxed crystal, in vdW-DF3-opt2."], "structure": {"cell": {"a": 2.975, "c": 23.335}, "sites": [["Al", "2c", "1/3", "2/3", 0.25], ["Ti", "4e", 0, 0, 0.1542], ["Ti", "4f", "1/3", "2/3", 0.0537], ["N", "2a", 0, 0, 0], ["N", "4f", "1/3", "2/3", 0.6055]], "relaxed_in": "vdW-DF3-opt2", "starting_structure": "a measured one from the Crystallography Open Database"}, "values": {"bulk_modulus_in_GPa": 207, "shear_modulus_in_GPa": 157, "Young's_modulus_in_GPa": 376}, "notes_on_the_results": {"notes": ["Elastic constants in GPa (atoms relaxed under strains of about 2%, x along a and y in the plane of a and b): C₁₁ = 420, C₁₂ = 106, C₁₃ = 108, C₃₃ = 377, C₄₄ = 165.", "A polycrystal, by Hill's mean: bulk modulus 207 GPa, shear modulus 157 GPa, Young's modulus 376 GPa, Poisson's ratio 0.20."]}, "run_times": {"this_calculation": ["The learned potential PET-OMat, finite-difference Hessian to precondition DFT's relaxation, 4 runs (16 atoms): 8 to 9 s each on 4 vCPUs (Intel Xeon), summing to 34 s.", "VASP, vdW-DF3-opt2 relaxation in a fixed cell for the elastic constants, 4 runs (16 atoms, 1,083 k-points): from 9.8 min (3 steps) to 38 min (4 steps) on 32 vCPUs, summing to 92 min.", "Together these used 49 vCPU-hours."]}}